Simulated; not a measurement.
{"fragment": "MoHO2F", "formula": "MoHO2F", "face": "Mo(110)", "about": "Part of a network of reactions for the thermal atomic layer deposition of Mo on itself. The slab was cut from the crystal at rev-vdW-DF2's lattice (a = 3.149 Å), and is 6.7 Å thick, with its lowest 50% of atoms held. In rev-vdW-DF2's tests of this slab with Cl, CO and an adatom, a finer k-mesh than the energies' moved an energy of adsorption by up to 0.03 eV (1.5%), a wider cell (where the site was the same) by 0.02 eV (0.8%), and more held layers by 0.02 eV (0.9%), where the percentages are of those energies' mean size. ", "method": "Plane-wave PAW DFT. rev-vdW-DF2 made the structures and vibrations, from starts that learned potentials proposed, and r²SCAN+rVV10, optB88-vdW and RPBE are single points on those structures. optB88-vdW is close kin to rev-vdW-DF2, so their agreement shows little, and RPBE has no dispersion, so it binds large fragments too weakly. A star marks what is adsorbed. Each fragment is alone in its cell on a clean face, where a film that grows is crowded and rough. Energies are electronic, with no zero-point energy unless they say so. The slab is Mo64, with its lowest 32 atoms held, in a cell of 1.12 nm² by 22.5 Å, with a dipole correction. Its k-mesh is 2×2 shifted for structures and 3×3 for energies, which are extrapolated from a Gaussian smearing of 0.2 eV. Each energy had a search for lower electronic states. rev-vdW-DF2's also tested for a magnet, and the other methods have spin only where it found one. Free molecules and solids were relaxed in rev-vdW-DF2 too, in cells and meshes of their own, and each method has one cutoff for them and the slab. Atoms count as bonded within 1.22 times the sum of their covalent radii plus 0.1 Å, and hollows of different stacking aren't told apart. Wavenumbers are with the slab held still, so by the reduced mass the stretch of a bond to one of its atoms is too low, by up to about half where that atom is much the lighter.", "search": "The learned potential PET-MAD relaxed 112 starts, which were made by docking it at random sites. It then tried 64 changes to the lowest. Another learned potential relaxed 144 more starts. DFT relaxed 4 of the proposed structures.", "known_errors": ["Against 9 binding energies of H, O and small molecules on Ru, Rh and Ir, derived from measurements, the mean absolute error was 0.33 eV (29% of the mean size) in rev-vdW-DF2, 0.49 (43%) in r²SCAN+rVV10, 0.33 (29%) in optB88-vdW and 0.29 (25%) in RPBE. In rev-vdW-DF2, all of them were too strong. RPBE's error is mostly that of NH₃ and two alkanes, which it binds too weakly or not at all. In rev-vdW-DF2, 7 differences between them of over 0.2 eV (0.61 on average) were 25% off, and 100% had the right sign. So rev-vdW-DF2 missed our pass mark (0.2 eV and 25%, with differences under 50% off and 85% right in sign). Trends between faces are barely tested. No measured case had a halogen, a precursor or a large ligand, or was on Mo or a compound.", "In all 26 whole reactions that were checked against tabulated enthalpies (of metal halides, carbonyls and RuO₄), all four methods put the way from the gaseous precursor to the film too far uphill, by a mean 1.6 to 1.9 eV a molecule (47% to 57% of the mean size). Their spread doesn't show this error, and how it's shared among the steps is unknown.", "A random 75 early fragments were searched again, about three times as hard and from another seed. In rev-vdW-DF2 that found a state over 0.1 eV lower (3% of a mean formation energy) in 6 of them, by at most 0.8 eV. The larger ones among them had had about 50 to 65 starts on PET-MAD, where later ones have 112."], "first_starts_that_became_something_else_on_PET-MAD": {"MoO2F* + H*": 45, "MoHO2* + F*": 9, "MoOF* + H* + O*": 5, "MoHOF* + O*": 2, "others": 1}, "formation_energy_eV": {"reaction": "Mo(solid) + HF(g) + 2 H2O(g) → MoHO2F* + 2 H2(g)", "rev-vdW-DF2": -3.95, "r²SCAN+rVV10": -4.26, "optB88-vdW": -4.2, "RPBE": -2.83, "range": "1.43 eV, 38% of their mean size (0.31 eV without RPBE)", "signs": "agree"}, "in_rev-vdW-DF2": {"bonded": "Mo to 4 Mo; H to 2 Mo; O to 3 Mo (×2)", "bonds_to_the_slab_Å": {"Mo1–Mo(s)": [2.48, 2.55, 2.79, 2.92], "H3–Mo(s)": [1.97, 2.02], "O4–Mo(s)": [2.1, 2.16, 2.16], "O5–Mo(s)": [2.11, 2.11, 2.11]}, "own_bonds_Å": {"Mo1–F2": 1.9, "Mo1–H3": 1.92, "Mo1–O4": 2.15, "Mo1–O5": 2.24}, "bader_charge_e": -2.07, "bader_charges_e": {"Mo1": 1.17, "F2": -0.63, "H3": -0.41, "O4": -1.11, "O5": -1.1}, "work_function_eV": {"clean": 4.84, "with_it": 5.25}, "d_band_centre_of_the_bonded_atoms_when_clean_eV": -0.21, "largest_move_of_a_slab_atom_Å": 0.15, "wavenumbers_cm-1": "56 83 136 159 194 287 325 343 361 447 456 602 829 908 1132", "poses_and_their_eV_above_it_on_the_structures_mesh": [["Mo to 4 Mo; H to 2 Mo; O to 3 Mo (×2)", 0.0], ["Mo to 3 Mo; H to 2 Mo; O to 3 Mo (×2)", 0.41], ["Mo to 3 Mo; H to 1 Mo; O to 3 Mo (×2)", 0.52]], "structure_Å": "Mo1 0.00 0.00 1.89; F2 -0.41 0.65 3.62; H3 0.41 -1.82 1.44; O4 2.07 0.36 1.41; O5 -2.13 -0.47 1.39; Mo(s) -0.89 -1.47 0.00; Mo(s) -1.81 1.19 0.13; Mo(s) 1.88 -1.37 0.12; Mo(s) 0.88 1.33 -0.02; Mo(s) 3.61 1.15 0.12; Mo(s) -3.61 -1.31 0.13"}, "run_times": ["a search for a fragment's poses with the learned potential PET-MAD (69 atoms): 476 s on 16 vCPUs (Intel Xeon).", "relaxations with a learned potential, and not DFT (69 atoms): 16 s on one shared H100.", "rev-vdW-DF2 relaxation of a slab, 5 runs (64 to 69 atoms): 29 to 522 s each on 16 vCPUs (AMD EPYC, Intel Xeon).", "rev-vdW-DF2 single point on a slab, with a search for lower electronic states, 3 runs (64 to 69 atoms): 19 to 263 s each on 16 vCPUs (AMD EPYC).", "r²SCAN+rVV10 single point on a slab, with a search for lower electronic states, 2 runs (64 to 69 atoms): 123 to 410 s each on 16 vCPUs (AMD EPYC, Intel Xeon).", "optB88-vdW single point on a slab, with a search for lower electronic states, 2 runs (64 to 69 atoms): 37 to 51 s each on 16 vCPUs (AMD EPYC).", "RPBE single point on a slab, with a search for lower electronic states, 2 runs (64 to 69 atoms): 32 to 55 s each on 16 vCPUs (AMD EPYC, Intel Xeon).", "rev-vdW-DF2 force constants of an adsorbate by finite differences in the DFT code (69 atoms): 852 s on 16 vCPUs (Intel Xeon)."]}